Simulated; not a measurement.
{"formula": "HfZrS6", "space_group": "Pm", "property": "band gap", "method": {"name": "HSE06, without phonons or spin–orbit coupling, but for the values that name the coupling", "program": "dft", "known_error": "In our tests on 150 semiconductors to which it gave 1 to 4 eV, HSE06 missed the measured gap by 0.3 eV on average, and was up to about 1 eV too narrow in ionic ones."}, "notes": ["HSE06's band edges were sought on its k-mesh, at points where the ground state's bands lie at or near their edges, and where its own levels pointed to a narrower gap. So a place that symmetry doesn't fix is usually taken from those bands, and is only rough.", "The change that spin–orbit coupling makes to the gap is from HSE06 made self-consistent with it.", "Coordinates of k are in the reciprocal axes of the conventional cell."], "structure": {"cell": {"a": 5.125, "b": 3.616, "c": 9.001, "beta": 97.41}, "sites": [["Hf", "1a", 0, 0, 0], ["Zr", "1b", 0.4303, 0.5, 0.6905], ["S", "1a", 0.1865, 0, 0.516], ["S", "1a", 0.478, 0, 0.9007], ["S", "1a", 0.5898, 0, 0.5132], ["S", "1b", 0.2441, 0.5, 0.1722], ["S", "1b", 0.839, 0.5, 0.175], ["S", "1b", 0.9532, 0.5, 0.7931]], "relaxed_in": "r²SCAN+rVV10", "starting_structure": "a calculated one from the Materials Project"}, "values": {"band_gap_eV": 1.96, "gap_type": "indirect", "valence_top_at": "near k = (0.22, 0, −0.02)", "conduction_bottom_at": "zone-boundary point k = (0, 0, 0.5)", "least_direct_gap_eV": 2.01, "least_direct_gap_at": "Γ", "band_gap_with_spin_orbit_eV": 1.94, "least_direct_gap_with_spin_orbit_eV": 2.0}, "ground_state": {"method": "r²SCAN+rVV10", "program": "dft", "energy_above_hull_meV_per_atom": 0, "band_gap_eV": 1.41, "band_gap_with_spin_orbit_eV": 1.4, "magnetic_order": "none"}, "run_times": {"this_property": ["HSE06 single point with band energies, 2 runs (8 atoms): 13 s (30 k-points, bands at 2 k-points) and 35 s (96 k-points, bands at 4 k-points) on 16 vCPUs (AMD EPYC).", "HSE06+SOC single point with band energies (8 atoms, 30 k-points, bands at 2 k-points): 79 s on 16 vCPUs (AMD EPYC).", "Together these used 34 vCPU-minutes."]}}